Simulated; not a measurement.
{"formula": "MnCo4", "space_group": "I4/m", "property": "relaxed structure and formation energy", "method": {"name": "r²SCAN", "program": "dft", "known_error": "On magnetic metals in our tests, it missed measured formation enthalpies by 0.08 eV per atom and volumes by 2% on average. Its competing phases and elements may have used any of our builds. Put on one zero, their energies agreed within 0.13 meV per atom in nine of ten, but about one magnetic run in fifty ended in another state."}, "notes": ["A learned potential took the relaxation's first steps, and DFT finished it. No distortion of lower symmetry was looked for, except any that an order of spins or orbitals brings, so the crystal may be unstable against one.", "The hull is built from a list of measured and predicted phases of these elements, in the same method. Most of those were relaxed by a learned potential and then loosely by DFT, which in a few left the potential's cell as it was.", "In our tests the cohesive energies of 22 transition metals missed by 0.4 eV per atom on average, and a compound carries its elements' errors in proportion.", "The states at the Fermi level are averaged over about 0.1 eV.", "The formation energy is relative to antiferromagnetic δ-Mn (lower in r²SCAN than its usual form) and ferromagnetic fcc Co (lower in r²SCAN than its usual form).", "Our list of phases has no other structure of this formula, so none was compared.", "r²SCAN puts the magnetic metals Cr, Fe and Co too low in energy beside many of their compounds, so one that has been made can seem unstable, most of all where that element is among its competing phases. In our tests, the formation energies of CoSb, Co₂P, Zr₂Co, HfCo₂, FeGe, FeSi and Cr₃Si lay about 0.1 to 0.2 eV per atom above measured ones, but those of Pt's alloys with Cr or Fe (CrPt₃, FePt, FePt₃ and Fe₃Pt) lay about as far below.", "r²SCAN can give a metal moments that are too large, or that the real one lacks, and can choose the wrong order."], "caution": "Some of these results are doubtful; see the notes after them.", "values": {"formation_energy_eV_per_atom": 0.016, "energy_above_hull_meV_per_atom": 106, "cohesive_energy_eV_per_atom": 4.41, "band_gap_eV": 0.0, "states_at_fermi_level_per_eV_per_atom": 0.67, "unenhanced_sommerfeld_coefficient_mJ_per_K2_per_mol_of_atoms": 1.58, "density_g_per_cm3": 8.43, "volume_Å3_per_atom": 11.45, "magnetic_order": "ferromagnetic", "kind_of_order_is_decided_in_this_method": true, "net_moment_μB_per_formula_unit": 10.69, "dimensions_of_bonding": 3, "is_polar": false, "nearest_neighbours_Å": {"Co–Co": 2.41, "Mn–Co": 2.51}, "neighbours": {"Mn": "12 Co (4 at 2.51 and 8 at 2.56 Å) [cuboctahedron]", "Co": "9 Co at 2.41 to 2.62 Å and 3 Mn (1 at 2.51 and 2 at 2.56 Å) [cuboctahedron]"}, "shortest_distances_of_other_pairs_Å": {"Mn–Mn": 3.72}, "lowest_mixture_of_other_formulas": [{"formula": "MnCo2", "space_group": "Cmmm", "share_of_atoms": 0.6, "formation_energy_eV_per_atom": -0.151, "structure_is_from": "our own calculations"}, {"formula": "Co", "share_of_atoms": 0.4}], "energy_above_that_mixture_meV_per_atom": 106}, "structure": {"cell": {"a": 5.549, "c": 3.718}, "sites": [["Mn", "2a", 0, 0, 0], ["Co", "8h", 0.1966, 0.4078, 0]], "relaxed_in": "r²SCAN", "before_relaxation": {"source": "a calculated one from the Alexandria database", "space_group": "I4/m", "cell": {"a": 5.627, "c": 3.573}, "sites": [["Mn", "2a", 0, 0, 0], ["Co", "8h", 0.1975, 0.4067, 0]]}}, "notes_on_the_results": {"notes": ["In a separate calculation of its elastic constants at 0 K, a strain lowered the structure's energy, so it came out mechanically unstable. These values are for it undistorted."]}, "run_times": {"relaxation_and_ground_state": ["The learned potential PET-OMat, first guess at the structure, which DFT may not use (5 atoms): 6 s on 4 vCPUs (Intel Xeon).", "r²SCAN single point, 7 runs (spin-polarised): from 5 s (5 atoms, 160 k-points) to 34 s (5 atoms, 2,048 k-points) on 4 vCPUs, summing to 1.9 min.", "r²SCAN single point, 5 runs (10 atoms, 384 k-points, spin-polarised, light settings): 5 to 13 s each on 16 vCPUs (AMD EPYC), summing to 42 s.", "r²SCAN relaxation, 2 runs (spin-polarised): 7 s (5 atoms, 768 k-points, 8 steps) and 23 s (10 atoms, 400 k-points, 9 steps) on 16 vCPUs (AMD EPYC).", "r²SCAN relaxation, 2 runs (5 atoms, 640 k-points, spin-polarised): 10 s (4 steps) and 23 s (6 steps) on 4 vCPUs.", "r²SCAN single point (5 atoms, 768 k-points, spin-polarised, light settings): 58 s on 4 vCPUs (AMD EPYC 9R45).", "r²SCAN single point with band energies (5 atoms, 2,048 k-points, bands at 537 k-points, spin-polarised): 77 s on 4 vCPUs (Intel Xeon Platinum 8259CL).", "Together these used 39 vCPU-minutes."]}}